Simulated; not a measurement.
{"formula": "CsAuF6", "space_group": "R-3", "property": "lattice thermal conductivity", "of": {"temperature_K": 600}, "method": {"name": "the phonons' Boltzmann equation with three-phonon, four-phonon and isotope scattering, and wave-like tunnelling between branches, on forces from r²SCAN", "program": "The DFT code, phono3py 4.13 and FourPhonon 1.3, with our own scripts for the force constants", "known_error": "In our tests near 300 K, some in PBEsol, crystals that were too anharmonic for this method or had imaginary modes came out at 0.3 to 4 times the measured value."}, "notes": ["The crystal is taken as perfectly ordered, and any mixing of its elements on one kind of site, as in a solid solution, would usually lower the conductivity, and greatly if their masses differ widely.", "Wavevectors q are in the reciprocal axes of the conventional cell.", "The values leave out spin–orbit coupling.", "The remaining notes are on the crystal's structure and ground state.", "In our tests on compounds of Rh, Ir, Pd, Pt or Au with oxygen or a halogen, the gap in r²SCAN was typically 30 to 50% narrower than HSE06's, which may itself be too wide.", "With spin–orbit coupling a gap in r²SCAN is usually too narrow, so it needn't be nearer the real one than the gap without."], "caution": "Some of these results are doubtful; see the notes after them.", "structure": {"cell": {"a": 7.864, "c": 7.968}, "sites": [["Cs", "3a", 0, 0, 0], ["Au", "3b", 0, 0, 0.5], ["F", "18f", 0.0496, 0.2165, 0.6411]], "relaxed_in": "r²SCAN", "starting_structure": "a calculated one from the Materials Cloud three-dimensional crystals database, as copied in the data set Massive Atomic Diversity"}, "values": {"conductivity_W_per_m_K": null}, "ground_state": {"method": "r²SCAN", "program": "dft", "energy_above_hull_meV_per_atom": 0, "magnetic_order": "none"}, "notes_on_the_results": {"notes": ["The conductivity isn't settled, since at 600 K the calculated widths of its phonons are on average 38.2% of their frequencies, counting none as over 100%, and we trust this perturbation theory only up to 8%. Without four-phonon scattering, whose calculated rates are unsure once they are so high, the mean width would be 4.9%. The fitted force constants give no imaginary phonon.", "The solution itself came to 0.85 W/(m K), as a mean over directions. That and the figures below may be far off, and count as no values. In our tests, crystals that were too anharmonic mostly came out at 0.4 to 0.9 times their measured conductivities, but CuI at 4 times. The force constants were fitted to the forces in 170 randomly displaced supercells, with Born charges found by perturbation theory with r²SCAN.", "By direction, the solution came to 0.81 W/(m K) in the plane of a and b, and 0.93 along c.", "The heat capacity is 2.21 MJ/(m³ K). In displacements as large as classical thermal motion's, the cubic forces are 25% of the harmonic ones. The strongest bonds set that figure, which says little of a loosely held atom. Over all the modes, most of which carry little heat, the phonons' widths are on average 38.2% of their frequencies, and would be 4.9% without four-phonon scattering. Four-phonon collisions make 48% of the scattering of those that carry the heat.", "Half of the heat is carried by phonons below 23 cm⁻¹, and nine tenths below 45, in a spectrum that reaches 651 and whose widest gap runs from 282 to 588. Half is carried by free paths of over 1.6 nm, in modes that hold 1.4% of the heat capacity. Half is carried by phonons that are faster than 1.7 km/s, and half by those that live longer than 0.94 ps. These medians follow whichever modes still carry the heat, so more scattering can raise them.", "By frequency, in steps of 10 cm⁻¹ from zero, the shares of the heat are 9, 27, 26, 20, 9, 2 and 1%, with 4% above 70. By branch, counted from the lowest at each wavevector, the first 6 carry 42, 25, 24, 3, 1 and 0%, and the other 18 together 4%.", "These are the 8 modes with the largest shares of the heat on this mesh of 1,701 wavevectors, each with its number of equivalent wavevectors, its frequency, speed and lifetime, and their joint share: branch 2 at q = (1/9, 0, 0), ×6, 8 cm⁻¹, 1.4 km/s, 9.1 ps, 2.6%; branch 3 at q = (1/9, 0, 1/7), ×6, 16 cm⁻¹, 2.2 km/s, 4.1 ps, 2.5%; branch 3 at q = (1/9, 0, 0), ×6, 13 cm⁻¹, 2.3 km/s, 3.2 ps, 2.3%; branch 3 at q = (0, 1/9, 1/7), ×6, 16 cm⁻¹, 2.2 km/s, 3.5 ps, 2.2%; branch 1 at q = (1/9, 0, 0), ×6, 3 cm⁻¹, 0.63 km/s, 32 ps, 1.7%; branch 1 at q = (0, 1/9, 1/7), ×6, 9 cm⁻¹, 1.4 km/s, 6.3 ps, 1.6%; branch 3 at q = (0, 0, 1/7), ×2, 15 cm⁻¹, 2.5 km/s, 3.2 ps, 1.1%; branch 1 at q = (1/9, 0, 1/7), ×6, 8 cm⁻¹, 1.4 km/s, 4.7 ps, 1.1%. The modes nearest Γ also stand for the longer waves that the mesh misses, so their shares, and those of the lowest frequencies, depend on the mesh. The four-phonon rates are sampled at random, so the lifetime and share of a mode that is scattered mostly that way can be far off.", "It would be 32% higher without four-phonon scattering, the same with one isotope of each element, and the same by relaxation times. Tunnelling between modes gives 85% of it, or 0.72 W/(m K), which is left out of the shares of the heat above. In grains of 100 nm, whose walls scatter every phonon, it is 0.85 W/(m K), or 100% as much. That includes 0.72 W/(m K) of tunnelling, which was calculated again with the walls' scattering added to the modes' widths. Of the heat in those grains, tunnelling aside, half is carried below 23 cm⁻¹ and nine tenths below 45, and the lowest three branches carry 91%. With tunnelling, the conductivity within such a grain is 0.81 W/(m K) along a, 0.81 along b and 0.92 along c. Tunnelling isn't calculated again for the mean values without four-phonon scattering and with one isotope of each element, but is held at 0.72 W/(m K).", "By the fitted force constants, the lowest optical mode at Γ is 65 cm⁻¹, moving the atoms mostly perpendicular to c, with 70% of its kinetic energy on Cs, 19% on Au and 11% on F; and the lowest mode of the waves that double the cell, at q = (0, 1/2, 1), is 16 cm⁻¹, moving the atoms mostly along c, with 44% of its kinetic energy on Au, 30% on Cs and 26% on F. Under 40 cm⁻¹ the fit can be off by tens of cm⁻¹, and can hide a weak instability. A mode can be low because its atoms are heavy, so these shares needn't show which atom is held most loosely.", "At 600 K its phonons are strongly damped. Heat then also shifts their frequencies, which is left out, and can change the value by a third or more.", "A separate calculation of its harmonic spectrum, by frozen waves, found no imaginary mode at its own wavevectors."]}, "run_times": {"this_property": ["Drawing of randomly displaced supercells: 1 s on 4 vCPUs (Intel Xeon).", "r²SCAN single point, 172 runs: from 8 s (24 atoms, 6 k-points) to 29 s (40 atoms, 9 k-points) on 4 vCPUs (AMD EPYC), summing to 50 min.", "r²SCAN single point, 2 runs (40 atoms, 12 k-points): 10 s each on 16 vCPUs (AMD EPYC).", "r²SCAN DFPT permittivity and Born charges with their ground state (8 atoms, 5×5×5 k-mesh, further k-points of its own for the field's response): 11 s on 16 vCPUs (AMD EPYC).", "phono3py and FourPhonon, phonon Boltzmann transport with three-phonon scattering and randomly sampled four-phonon processes, after a fit of force constants to given forces (8 atoms, 1,701 three-phonon q-points): 7.8 min on 16 vCPUs (Intel Xeon).", "Together these used 5.5 vCPU-hours."]}}